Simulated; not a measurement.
{"formula": "CuTcCl6", "space_group": "C2/m", "property": "effective masses", "method": {"name": "r²SCAN+rVV10 without spin–orbit coupling or phonons, as the bare bands' conductivity masses, averaged over each edge's carriers at 300 K", "program": "The DFT code and BoltzTraP2 26.3.1"}, "notes": ["A carrier's mass is the harmonic mean over directions.", "The distance to the next band is the least at one k-point, among the states within 0.1 eV of the edge.", "The masses are averaged over magnetic domains.", "The moments are held in their order, which a real crystal may have lost at 300 K. Another order, even of nearly the same energy, can halve or double a heavy mass.", "Values are capped at 50 mₑ. A heavier mass is only rough, and the interpolation's noise can make it far too light.", "The remaining notes are on the crystal's structure and ground state.", "r²SCAN binds monovalent Cu in halides too weakly against divalent Cu and the metal, by 0.3 to 0.5 eV for each Cu atom in our tests against measurement. So it makes the real CuCl, CuBr and CuI unstable, and halides with less Cu too stable.", "Without a U, the gap in r²SCAN+rVV10 of a compound with moments on an open d shell can be several times too narrow.", "r²SCAN+rVV10 can choose the wrong magnetic order, or give one to a crystal that really has none."], "caution": "Some of these results are doubtful; see the notes after them.", "values": {"electron_mass_mₑ": 3.1, "electron_masses_by_direction_mₑ": {"at 2° from [101]": 1.1, "along b": 16, "at 2° from [10−1]": "over 50"}, "electron_mass_within_layers_mₑ": 2.2, "electron_density_of_states_mass_mₑ": 6.4, "effective_density_of_conduction_states_at_300_K_per_cm3": 4.1e+20, "distance_to_the_next_conduction_band_of_its_spin_eV": 0.94, "hole_mass_mₑ": 1.5, "hole_masses_by_direction_mₑ": {"along [101]": 0.93, "along [10−1]": 1.1, "along b": "over 50"}, "hole_mass_within_layers_mₑ": 1.0, "hole_density_of_states_mass_mₑ": 3.5, "effective_density_of_valence_states_at_300_K_per_cm3": 1.6e+20, "distance_to_the_next_valence_band_of_its_spin_eV": 0.25}, "structure": {"cell": {"a": 6.136, "b": 10.404, "c": 6.15, "beta": 112.89}, "sites": [["Cu", "2a", 0, 0, 0], ["Tc", "2d", 0, 0.5, 0.5], ["Cl", "4i", 0.2749, 0, 0.7271], ["Cl", "8j", 0.2397, 0.1548, 0.2422]], "relaxed_in": "r²SCAN+rVV10", "starting_structure": "a calculated one from the Alexandria database"}, "ground_state": {"method": "r²SCAN+rVV10", "program": "dft", "energy_above_hull_meV_per_atom": 24, "magnetic_order": "antiferromagnetic"}, "notes_on_the_results": {"notes": ["Electrons: 1.11 mₑ at 2° from [101], 15.5 along b and 64 at 2° from [10−1], with a harmonic mean of 3.05. Within the layers the mass runs from 1.11 mₑ at 2° from [101] to 64 at 2° from [10−1], with a harmonic mean of 2.18, or 2.17 with the heavier counted as 50. Their density-of-states mass, with all bands and valleys, is 6.43 mₑ. At the edge's own wavevector, the next band of its spin lies 1.15 eV higher. Among the states within 0.1 eV of the edge, that vertical distance falls to about 0.94 eV.", "Holes: 0.93 mₑ along [101], 1.15 along [10−1] and 300 along b, with a harmonic mean of 1.54. Within the layers the mass runs from 0.93 mₑ along [101] to 1.15 along [10−1], with a harmonic mean of 1.03. Their density-of-states mass, with all bands and valleys, is 3.47 mₑ. At the edge's own wavevector, the next band of its spin lies 0.33 eV lower. Among the states within 0.1 eV of the edge, that vertical distance falls to about 0.25 eV.", "The gap of these bands, 0.34 eV, is well under HSE06's, 1.81, but HSE06 can overstate the gaps of such compounds, so either may be the nearer.", "The magnetic cell is twice as large as the crystal's primitive cell. That folds the bands, so the next band can be the same one, brought from another wavevector."], "on_the_method": {"known_error": "We have no test on magnets or on bands as narrow as its electrons', whose masses depend strongly on the functional, and whose real carriers often hop as small polarons."}}, "run_times": {"this_property": ["r²SCAN+rVV10 single point with band energies, 5 runs (16 atoms, 256 k-points, spin-polarised): from 67 s (bands at 263 k-points) to 2.1 min (bands at 320 k-points) on 16 vCPUs (Intel Xeon), summing to 7.0 min.", "BoltzTraP2, band interpolation and Boltzmann transport (16 atoms, 6 bands, 600 irreducible k-points): 5 s on 4 vCPUs (Intel Xeon).", "Together these used 1.9 vCPU-hours."]}}